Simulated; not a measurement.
{"formula": "Rb2PtF6", "space_group": "P-3m1", "property": "refractive index and optical absorption", "method": {"name": "r²SCAN by independent particles, moved to HSE06's gap, without excitons, local fields, phonons or spin–orbit coupling", "program": "dft", "known_error": "In our tests on 54 crystals with direct gaps over 1.2 eV, it missed the refractive index measured below the gap by 3% on average, while Abbe numbers were about a quarter too high, and absorption near the edge was often only half the measured."}, "notes": ["If p, d or f levels of Pt form a band edge, spin–orbit coupling mixes them, which can brighten a weak or forbidden transition, though not one that parity forbids.", "If this gap lies between the filled and the empty d levels of Pt, excitations within that shell can absorb light far below it.", "The onsets share the error of HSE06's gap. We have no test on such crystals, and in our tests on nine compounds of Pd, Pt or Ir without moments, none an oxide, fluoride or chloride, HSE06 missed the measured gap by 0.3 eV on average, either way.", "The remaining notes are on the crystal's structure and ground state.", "In our tests on compounds of Rh, Ir, Pd, Pt or Au with oxygen or a halogen, the gap in r²SCAN was typically 30 to 50% narrower than HSE06's, which may itself be too wide.", "With spin–orbit coupling a gap in r²SCAN is usually too narrow, so it needn't be nearer the real one than the gap without."], "caution": "Some of these results are doubtful; see the notes after them.", "values": {"refractive_index_at_long_wavelengths": 1.58, "electronic_permittivity": 2.51, "refractive_index_at_589_nm": 1.6, "refractive_index_at_589_nm_by_polarisation": {"across c": 1.61, "along c": 1.58}, "birefringence_at_long_wavelengths": 0.029, "birefringence_at_589_nm": 0.031, "abbe_number": 56, "onset_of_direct_absorption_at_1_per_μm_eV": 5.13, "onset_above_band_gap_eV": 0.2, "onset_of_direct_absorption_at_10_per_μm_eV": 7.3, "direct_absorption_at_589_nm_per_μm": 0, "efficiency_of_an_ideal_solar_cell_0.5_μm_thick_by_direct_absorption_percent": 0.0}, "measured": ["The measured refractive index is 1.512, for light polarised along c, on a powder (Swanson et al., NBS Circular 539, 1956).", "The measured refractive index is 1.542, for light polarised in the basal plane, on a powder (Swanson et al., NBS Circular 539, 1956).", "An index that is measured with visible or near-infrared light lies above its long-wavelength limit, and the more so the nearer the light is to the gap.", "Measured: refractive index 1.508 (single crystal, least principal value).", "Measured: refractive index 1.541 (single crystal, middle principal value)."], "structure": {"cell": {"a": 5.95, "c": 4.769}, "sites": [["Rb", "2d", "1/3", "2/3", 0.2891], ["Pt", "1a", 0, 0, 0], ["F", "6i", 0.1589, 0.8411, 0.7785]], "relaxed_in": "r²SCAN", "starting_structure": "a calculated one from the Materials Project"}, "ground_state": {"method": "r²SCAN", "program": "dft", "energy_above_hull_meV_per_atom": 0, "magnetic_order": "none"}, "notes_on_the_results": {"notes": ["Every transition is moved up by 1.69 eV, which makes the least direct gap 4.94 eV, as in HSE06. That is also its band gap, to within 0.02 eV.", "The transition across r²SCAN's least direct gap, at M, is forbidden or nearly so: its Kane energy 2|p|²/m is under 0.01 eV. No transition at that point up to 3.0 eV higher has a mean Kane energy of 1 eV.", "The polarisations' onsets lie close together: their spread, from where one reaches 1 per μm to where all do, is 0.05 eV.", "Up to 12 eV, the mean ε₂, smoothed, has peaks of 0.12 at 5.2 eV, 4.1 at 7.8 eV and 11 at 9.0 eV.", "Spin–orbit coupling, which is left out, narrows the least direct gap by 0.21 eV, and may move the onsets by as much."]}, "run_times": {"this_property": ["HSE06 single point (9 atoms, 48 k-points): 14 s on 16 vCPUs (Intel Xeon).", "r²SCAN single point with independent-particle optics, 2 runs (9 atoms, 150 k-points): 7 s (1 k-point for the optics, 21 empty bands) and 4.1 min (36 empty bands) on 4 vCPUs (AMD EPYC).", "Together these used 21 vCPU-minutes."]}}